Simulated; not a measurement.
{"formula": "Ac3MoN5", "space_group": "I4/mcm", "property": "spin–orbit splittings at the band edges", "method": {"name": "r²SCAN with spin–orbit coupling", "program": "dft", "known_error": "In our tests on 11 semiconductors with no atom heavier than tellurium, r²SCAN's split-off energies were typically 5% under the measured ones (in Carrier and Wei, arXiv:cond-mat/0403409), while its gaps are usually too narrow, and its spin splittings have had only one test against measurement (Sakano et al., arXiv:1205.3005)."}, "notes": ["The bands, and so the gap, were made self-consistent with spin–orbit coupling, with no atom moved.", "The crystal has an inversion, which with time reversal keeps every level twofold, so no band's spins are split.", "Coordinates of k are in the reciprocal axes of the conventional cell.", "The remaining notes are on the crystal's structure and ground state.", "With spin–orbit coupling a gap in r²SCAN is usually too narrow, so it needn't be nearer the real one than the gap without."], "values": {"r²SCAN_gap_without_the_coupling_eV": 0.96, "r²SCAN_gap_with_the_coupling_eV": 0.8, "valence_top_at": "Γ", "conduction_bottom_at": "near k = (0, 0, 0.58)", "valence_spin_splitting_meV": 0, "valence_spin_splitting_coefficient_α_eV_Å": 0, "conduction_spin_splitting_meV": 0, "conduction_spin_splitting_coefficient_α_eV_Å": 0}, "structure": {"cell": {"a": 7.204, "c": 11.937}, "sites": [["Ac", "4a", 0, 0, 0.25], ["Ac", "8h", 0.1789, 0.6789, 0], ["Mo", "4b", 0, 0.5, 0.25], ["N", "4c", 0, 0, 0], ["N", "16l", 0.1444, 0.6444, 0.3446]], "relaxed_in": "r²SCAN", "starting_structure": "a calculated one from the Alexandria database"}, "ground_state": {"method": "r²SCAN", "program": "dft", "energy_above_hull_meV_per_atom": 0, "magnetic_order": "none"}, "notes_on_the_results": {"notes": ["Without the coupling, neither edge is a threefold level that lies clear of the other bands, so no split-off energy is given.", "The remaining notes are on the crystal's structure and ground state.", "At its size, the gap in r²SCAN is typically 20 to 40% too narrow, by our tests, and can be under half the real one."]}, "run_times": {"this_property": ["r²SCAN+SOC single point with band energies (18 atoms, 75 k-points, with a search for the band edges over many further k-points): 8.7 min on 16 vCPUs (Intel Xeon)."]}}